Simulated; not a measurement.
{"formula": "RbCdCl3", "space_group": "Pnma", "property": "point defect", "of": {"defect": "Mn on Cd's site"}, "method": {"name": "r²SCAN+rVV10 supercell at one k-point, searched from several starting structures in PBEsol, corrected for its size, and set against HSE06's band edges", "program": "VASP 6.6.1, with our DFT code for the band edges and the permittivity, and pydefect 0.10.1 for the correction", "known_error": "Twenty-nine levels of Ti to Cu, nearly all in tetrahedral semiconductors, were 0.2 eV from measured ones on average, but both in gaps of over 3.5 eV were 0.8 too high; formation energies were 0.5 eV off for Schottky and Frenkel pairs, nearly all in halides, and a like calculation of neutral oxygen vacancies was 0.8 eV off."}, "notes": ["Charges from +3 to −1 were calculated, in a supercell of 60 atoms whose images lie 9.7 Å apart. There, at one mean-value k-point, away from Γ, VASP relaxed 29 defect structures with PBEsol, and then, with r²SCAN+rVV10, the best at each charge that the defect held. A relaxation stops, often at its first step in the second functional, once it is predicted to gain under 4 meV more in the first or 8 meV in the second, and that gain is counted. One that runs out of steps may have up to 50 meV left. The size correction (after Kumagai and Oba) uses a static permittivity of 5.5 to 7.6 by axis.", "Where Mn has a partly filled d or f shell, its levels are less sure, since r²SCAN misplaces such a shell.", "The remaining notes are on the crystal's structure and ground state.", "The gap of a halide in r²SCAN+rVV10 is typically 25 to 35% too narrow, by our tests."], "caution": "Some of these results are doubtful; see the notes after them.", "values": {"host_band_gap_eV": 5.12, "stable_charges": [2, 1, 0], "transition_levels": [{"charges": "+2/+1", "above_valence_band_eV": 0.47, "below_conduction_band_eV": 4.65}, {"charges": "+1/0", "above_valence_band_eV": 1.42, "below_conduction_band_eV": 3.69}], "formation_energy_with_fermi_level_at_valence_band_top_eV": {"+2": -1.85, "+1": -1.38, "0": 0.04, "-1": 5.55}, "formation_energy_with_fermi_level_in_mid_gap_eV": 0.04, "growth_for_these_energies": {"favours_the_defect": "most", "chemical_potentials_from_elements_at_0_K_eV": {"Mn": -0.77, "Cd": 0.0}, "in_equilibrium_with": ["solid RbMnCl₃ from the Materials Project"]}, "unpaired_electrons": {"+2": 3, "+1": 4, "0": 5}, "capture_of_a_carrier": {"charge_before": 1, "captures": "electron", "zero_phonon_line_eV": 3.69, "relaxation_energy_eV": 0.99, "mean_phonon_energy_meV": 31, "huang_rhys_factor": 32.2, "classical_barrier_to_nonradiative_capture_eV": 1.86, "emission_peak_if_radiative_eV": 2.71, "emission_width_at_300_K_eV": 0.56}}, "structure": {"cell": {"a": 8.882, "b": 4.017, "c": 14.893}, "sites": [["Rb", "4c", 0.0745, 0.25, 0.1736], ["Cd", "4c", 0.334, 0.25, 0.9434], ["Cl", "4c", 0.2125, 0.25, 0.7909], ["Cl", "4c", 0.331, 0.25, 0.5043], ["Cl", "4c", 0.4737, 0.25, 0.1012]], "relaxed_in": "r²SCAN+rVV10", "starting_structure": "a measured one from the Crystallography Open Database"}, "ground_state": {"method": "r²SCAN+rVV10", "program": "our DFT code", "energy_above_hull_meV_per_atom": 0, "magnetic_order": "none"}, "notes_on_the_results": {"notes": ["Aligned by the mean electrostatic potential, HSE06's valence-band top lies 0.54 eV below r²SCAN+rVV10's, and its conduction-band bottom 0.26 eV above r²SCAN+rVV10's, whose gap is 4.31 eV with the supercell's settings. Unless it is said below, a deep level stays put while those edges move, so its depth changes by that edge's shift.", "No negative state was found to be stable in the gap (though the crossing (0/−1) lies only 0.39 eV inside the conduction band).", "At a charge of +2, with three unpaired electrons and 93% of the atoms' spin on one Mn, it has 6 Cl at 2.24 to 2.33 Å, where Cd had 6 Cl at 2.52 to 2.72 Å. At a charge of +1, with four unpaired electrons and 96% of the atoms' spin on one Mn, it has 6 Cl at 2.25 to 2.54 Å, where Cd had 6 Cl at 2.52 to 2.72 Å. At a charge of 0, with five unpaired electrons and 96% of the atoms' spin on one Mn, it has 6 Cl at 2.40 to 2.63 Å, where Cd had 6 Cl at 2.52 to 2.72 Å.", "At a charge of +1 the defect can capture an electron from the conduction-band bottom, which frees 3.69 eV. The atoms then move, by 3.6 amu^½ Å in mass-weighted distance, and give 0.99 eV to phonons, so the emission peaks at 2.71 eV. Of that relaxation, 0.30 eV is the correction for the cell's size, mostly for the ions' polarisation beyond it. The motion and its forces are only those within the cell. By the forces that set off that motion, the phonons' mean energy is 31 meV, and so the Huang–Rhys factor is 32. That makes the band 0.41 eV wide at half its height in the cold, and 0.56 eV at 300 K. The two states' parabolas cross 1.9 eV up, which is the classical barrier to capture without light. Any error in HSE06's gap passes into these energies. Stiff modes rule the phonons' mean energy, so the Huang–Rhys factor is a lower bound. This isn't the light of a transition within Mn's own d or f shells, which wasn't calculated. The electron is taken from its band's edge, though by this method it first traps itself in this crystal, by 0.42 eV, which would lower the zero-phonon line by as much. In our tests in GaN, this method's emission peaks were 0.15 to 0.9 eV too low.", "With the Fermi level at the valence-band top, the formation energy is 0.72 eV at a charge of +3. By these runs that charge is never stable, and in a larger cell the defect may not keep it.", "Cl₂ is taken as no richer than at 1000 K and 1 bar, and all else is at 0 K. Elemental Mn is taken as antiferromagnetic, body-centred cubic δ-Mn. That came out below α-Mn, the real form at room temperature, in the collinear magnetic orders that we calculated. With the Fermi level less than 1.38 eV above the valence-band top its energy is below zero, so it would form until it had pushed the Fermi level back.", "At a charge of −1, where it isn't stable, the last carriers may be the band's own, which only so small a cell holds near the defect. The level (+2/+1) lies inside r²SCAN's own valence band, and would leave the gap if it moved with that edge to HSE06's. By this method, the last hole at a charge of +2 is bound hardly more deeply, if at all, than one that traps itself in the perfect crystal, which gains 0.77 eV with its self-interaction avoided. So it may belong or pass to the host, and that charge may not be stable. Only the nearest neighbours are listed, so longer bonds may be left out. HSE06 often makes so wide a gap too narrow, by a few tenths of an eV or, in the widest, by over 2 eV, so levels may lie further from one edge or both than is given, and one just inside the true gap may be missed. The edges' error also passes into the formation energies of charged states, and of those with a shallow or localised carrier.", "The remaining notes are on the crystal's structure and ground state.", "Learned potentials relaxed some other structures of this formula and put them higher, and DFT didn't calculate them, so one may still be lower."]}, "run_times": {"this_property": ["Our DFT code, r²SCAN single point, 2 runs (20 atoms): 18 s (20 k-points) and 30 s (84 k-points) on 4 vCPUs (AMD EPYC).", "Our DFT code, r²SCAN single point with band energies, 2 runs (20 atoms, 20 k-points): 10 s (bands at 22 k-points) and 18 s (bands at 61 k-points) on 16 vCPUs (AMD EPYC).", "Our DFT code, HSE06 single point with band energies (20 atoms, 18 k-points, bands at 2 k-points): 2.5 min on 16 vCPUs (AMD EPYC).", "Our DFT code, r²SCAN single point with band energies (20 atoms, 32 k-points, bands at 4 k-points): 23 s on 4 vCPUs (AMD EPYC).", "Our DFT code, r²SCAN DFPT Γ-point phonons, permittivity and Born charges with their ground state (20 atoms, 20 k-points, further k-points of its own for the field's response): 61 s on 16 vCPUs (AMD EPYC).", "pydefect, finite-size charge corrections, 30 runs: 2 to 3 s each on 4 vCPUs, summing to 64 s.", "Its runs, timed or not, include those on the perfect crystal, and any on an element, but not those behind its hull of competing phases."]}}